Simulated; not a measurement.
{"formula": "Zr2Rh5Ge", "space_group": "Pbam", "property": "optical response and colour of a metal", "method": {"name": "r²SCAN", "program": "dft", "known_error": "In our tests on 21 metals, its reflectance near 633 nm missed the measured one by 4 percentage points in the median, but by 19 to 28 in copper, TiN and AuAl₂, and in an earlier test by 38 in VN."}, "notes": ["The spectrum is that of independent particles, without local fields or spin–orbit coupling. The free electrons' damping isn't calculated, but taken as 0.1 eV. The transitions between bands are smeared by 0.1 eV, and their lifetimes, which would smooth peaks and dips, are left out.", "A reflectance is a flat surface's at normal incidence, and the colour is that of its mirror reflection in daylight. They and ε are means over polarisations. The film is free-standing and has that mean ε, and the sunlight is AM1.5G. The sphere is far smaller than the wavelength, and a value for a range is a mean over photon energy.", "The lowest plasmon is taken as the first energy at which ε₁ rises through zero with an ε₂ under 2, or under 5 if that zero is sharp. The strongest peak of energy loss can lie far higher. Over 8 eV ε₁ often grazes zero, so the plasmon can be many eV wide, and another zero could have counted. Its energy hasn't been tested against measurement."], "structure": {"cell": {"a": 5.556, "b": 10.906, "c": 4.028}, "sites": [["Zr", "4g", 0.1839, 0.1402, 0], ["Rh", "2b", 0, 0, 0.5], ["Rh", "4g", 0.1907, 0.3927, 0], ["Rh", "4h", 0.0626, 0.7448, 0.5], ["Ge", "2d", 0, 0.5, 0.5]], "relaxed_in": "r²SCAN", "starting_structure": "a calculated one from the Alexandria database"}, "values": {"unscreened_plasma_energy_of_free_electrons_eV": 2.72, "least_unscreened_plasma_energy_over_polarisations_eV": 2.19, "polarisation_of_plasmon_and_onset": "along a", "lowest_plasmon_eV": 13.88, "interband_onset_eV": null, "reflectance_percent": {"450 nm": 55, "550 nm": 54, "633 nm": 55, "650 nm": 55}, "permittivity_at_633_nm": {"ε1": 15, "ε2": 29}, "interband_ε2": {"0.5 eV": 38, "0.75 eV": 23, "1 eV": 27, "1.25 eV": 23, "1.5 eV": 24, "2 eV": 30, "3 eV": 23, "5 eV": 12}, "colour_CIELAB": {"L*": 79, "a*": 1, "b*": 0, "C*": 1}, "sunlight_absorbed_by_an_opaque_piece_percent": 46, "daylight_through_a_10_nm_film_percent": 15, "width_of_hyperbolic_range_eV": 0.0, "absorption_of_a_small_sphere_in_water_um2_per_um3": {"400 to 700 nm": 8.3, "700 to 1350 nm": 3.2}, "mean_interband_ε2_from_800_to_2500_nm": 25}, "ground_state": {"method": "r²SCAN", "program": "dft", "energy_above_hull_meV_per_atom": 0, "magnetic_order": "none"}, "notes_on_the_results": {"notes": ["The free electrons' plasma energy is 2.72 eV (3.2 along a, 2.2 along b and 2.7 along c). The plasmon is given for light polarised along a, where the crystal conducts best. That polarisation's ε₁ first rises through zero at 0.63 eV, but with an ε₂ of 22 that is too damped to count as a plasmon. The lowest zero that is sharp, or has little loss, is the plasmon at 13.88 eV.", "Up to 8 eV, the mean ε₂ of the transitions between bands has a local peak of 29 at 2.0 eV. For light polarised along a, the ε₂ of the transitions between bands is already over 1 at 0.3 eV, the lowest energy that is looked at, so no onset is given. A clear window, in which it stays under 1 just above the plasmon, is looked for only where the plasmon lies under 5 eV.", "At 633 nm, depending on the polarisation, it reflects 57% along a, 57% along b and 53% along c, a contrast of 5 points by the unrounded values.", "The absorption of a small sphere of it in water has no strong, clear peak between 0.5 and 5 eV, but rises to 43 μm² per μm³ by 5 eV. The sphere's plasmon needs ε₁ near −3.5 and a small ε₂.", "From 0.44 eV to 0.79 eV, ε₁ is negative for one polarisation and positive for another, and that is the widest of several such stretches. But to count as hyperbolic it has to be larger in size than ε₂ in both, and no such range is 0.05 eV wide. Within that stretch it comes nearest at 0.53 eV, where ε is −14 + 29i along a, 12 + 26i along b and −17 + 64i along c."]}, "run_times": {"this_property": ["r²SCAN single point with independent-particle optics (16 atoms, 240 k-points, 120-point k-mesh for the optics, 268 bands, k·p interpolation between the k-points): 2.8 min on 4 vCPUs (AMD EPYC)."]}}